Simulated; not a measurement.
{"formula": "KCuRe2O8", "space_group": "P-3", "property": "effective masses", "method": {"name": "r²SCAN without spin–orbit coupling or phonons, as the bare bands' conductivity masses, averaged over each edge's carriers at 300 K", "program": "The DFT code and BoltzTraP2 26.3.1"}, "notes": ["A carrier's mass is the harmonic mean over directions.", "The distance to the next band is the least at one k-point, among the states within 0.1 eV of the edge.", "Spin–orbit coupling on its heavy atoms can change the masses markedly.", "Values are capped at 50 mₑ. A heavier mass is only rough, and the interpolation's noise can make it far too light.", "Coordinates of k are in the reciprocal axes of the conventional cell.", "The remaining notes are on the crystal's structure and ground state.", "r²SCAN binds monovalent Cu in oxides too weakly against divalent Cu and the metal, by about 0.1 eV for each Cu atom in our test against measurement. So it makes Cu₂O unstable against CuO and Cu, though the real one is stable.", "r²SCAN puts Cu's and Ag's filled d levels too high, so such a compound's gap is typically 0.8 to 1.5 eV too narrow, and can close."], "caution": "Some of these results are doubtful; see the notes after them.", "structure": {"cell": {"a": 5.567, "c": 7.239}, "sites": [["K", "1a", 0, 0, 0], ["Cu", "1b", 0, 0, 0.5], ["Re", "2d", "1/3", "2/3", 0.2503], ["O", "2d", "1/3", "2/3", 0.0113], ["O", "6g", 0.0898, 0.3362, 0.3264]], "relaxed_in": "r²SCAN", "starting_structure": "a calculated one from the Alexandria database"}, "values": {"electron_mass_mₑ": 3.4, "electron_masses_by_direction_mₑ": {"in the ab plane": 3.2, "along c": 4.0}, "electron_density_of_states_mass_mₑ": 4.7, "effective_density_of_conduction_states_at_300_K_per_cm3": 2.6e+20, "conduction_bottom_at": "near k = (0.67, −0.33, 0.17)", "distance_to_the_next_conduction_band_eV": 0.16, "hole_mass_mₑ": 26, "hole_masses_by_direction_mₑ": {"in the ab plane": 19, "along c": "over 50"}, "hole_density_of_states_mass_mₑ": 24, "effective_density_of_valence_states_at_300_K_per_cm3": 3e+21, "valence_top_at": "L", "distance_to_the_next_valence_band_eV": 0.0}, "ground_state": {"method": "r²SCAN", "program": "dft", "energy_above_hull_meV_per_atom": 37, "magnetic_order": "none"}, "notes_on_the_results": {"notes": ["Holes, whose edge lies at L: 19.3 mₑ in the ab plane and 98 along c, with a harmonic mean of 26.3. Their density-of-states mass, with all bands and valleys, is 24.0 mₑ. At the edge's own wavevector, the next band lies 0.06 eV lower. Among the states within 0.1 eV of the edge, that vertical distance falls to zero."], "on_the_method": {"known_error": "We have no test on bands as narrow as its electrons' and holes', whose masses depend strongly on the functional, and whose real carriers often hop as small polarons."}}, "run_times": {"this_property": ["r²SCAN single point with band energies, 2 runs (12 atoms, 4×4×4 k-mesh): 10 s (bands at 1 k-point) and 19 s (bands at 52 k-points) on 4 vCPUs (Intel Xeon).", "r²SCAN single point with band energies, 3 runs (12 atoms, 4×4×4 k-mesh): from 4 s (bands at 288 k-points) to 12 s (bands at 320 k-points) on 16 vCPUs, summing to 27 s.", "BoltzTraP2, band interpolation and Boltzmann transport (12 atoms, 6 bands, 300 irreducible k-points): 5 s on 4 vCPUs (Intel Xeon).", "Together these used 9.5 vCPU-minutes."]}}